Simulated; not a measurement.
{"material": "amorphous SiO₂/largely crystalline HfO₂ with an oxide layer of Tl, at 10.9×10¹⁴ cations/cm²", "family": "thinner and thicker dipole layers between amorphous silica and largely crystalline hafnia", "design": {"dopant": "Tl", "codopant": null, "share": 50, "cations": 12}, "added_cations_1e14_per_cm2": {"Tl": 10.88}, "method": "Learned potentials made this structure. NEP89 quenched the two films, and PET-MAD relaxed them, and then, with every mass set to 25 u, melted the middle of the stack at 5000 K, held it at 3200 K for 4.5 ps, cooled it to 1400 K in 9 ps and then to 100 K, and relaxed it. r²SCAN at 500 eV (PAW, Γ point, dipole correction) then relaxed it for up to 12 steps, towards 0.12 eV/Å. Atoms tagged 0 stayed where the potentials put them, and those tagged 2 moved as one body. The undoped stacks' and crystalline oxides' values were calculated beforehand in the DFT code, with the same PAW files. A threshold shift is the vacuum step of a blank, which is the same stack with a layer of HfO₂, less this stack's. The blank's layer has as many cations as this one. What HSE06 adds to the blank is taken from a blank with eight. No cell was tested for whether bonds still join the silica to the hafnia.", "check_against_measurements": "At this dose the method failed its check. With La, Al and Y, mean shifts from the blank were 0.37 V off, where predicting no shift gives 0.29, though the three came out in the measured order. From the stack with no layer, which wasn't the check's zero, they were 0.20 V off. The measured values were interpolated or scaled from other doses, and the other elements and quantities are unchecked at this one. No measured shift was compared for Tl.", "limits": "There is no silicon channel, gate metal or fixed charge, and the layer was put at the interface by hand. The potentials have no explicit long-range electrostatics. PET-MAD's energies favour large dipoles more than r²SCAN's do, so it probably exaggerates differences between layers. The slab's free faces can set its gap. The melt's height is fixed by an assumed volume for each oxide, which the added thickness mostly repeats.", "note": "This is one small glass. Its step scatters from glass to glass by 0.6 to 1.2 V, depending on the layer, so only the mean of many is a prediction. A state's shares are as the DFT code divides it among the atoms, and another division would give other shares.", "zero_of_the_shifts": "The blank only adds HfO₂ to HfO₂, which should shift nothing, yet its vacuum step lies 0.41 ± 0.05 V from that of the stack with no layer, for an unknown cause. So the zero of these shifts is unsure by about that much, and those from the blank were mostly more negative than the measured ones.", "threshold_shift_of_all_cells_V": {"mean": -1.462, "standard_error": 0.076, "cells": 119, "mean_from_the_stack_with_no_layer": -1.042}, "r2SCAN": {"vacuum_step_hafnia_less_silica_eV": -0.756, "slab_gap_eV": 2.592, "highest_filled_state_shares": {"O": 0.51, "Si": 0.01, "Hf": 0.02, "Tl": 0.46}, "lowest_empty_state_shares": {"O": 0.24, "Si": 0.01, "Hf": 0.04, "Tl": 0.72}, "threshold_shift_V": -1.099, "largest_force_left_eV_per_angstrom": 0.069, "dopants": {"Tl": {"effective_coordination_number": 2.52, "oxygen_bond_angstrom": 2.497, "share_of_its_oxygens_on_Si": 0.52, "share_of_its_oxygens_on_Hf": 0.52}}, "Si_O_Si_bridges": 44, "oxygens_on_one_Si": 8, "O_O_bonds": 0}, "structure_from_the_learned_potentials": {"cell_angstrom": [10.5, 10.5, 31.0], "elements": "O O Si O O Si O Si Si O O O Si O O O O O O O O O O Si O O O O O Si Si O Si Si O O O O Si O O O O Si Si O Si Si Si O O Si Si O Si O O O Si O O O Si O Si O O Si O O O Si O O Hf O O O Hf O Hf O O O O O O Hf O O Hf O O O O O Hf O Hf O Hf O Hf O Hf Hf O Hf Hf Hf O Hf O O Hf O O Hf O Hf O Hf O O O O O O O O Hf Hf O Hf O O O O Hf O Hf O O O Tl O Tl O Tl Tl Tl Tl Tl O O Tl O Tl Tl O Tl Tl", "tags": "101110010000011110111100011001100101111000100010100000101101001000011010121221211211122112111121122211222212222121212122112212211112111222211212111111111111111111", "positions_angstrom": [[5.349, 4.779, 12.608], [4.267, 9.809, 9.018], [2.917, 2.921, 10.418], [4.41, 3.766, 17.935], [7.722, 2.083, 11.86], [1.011, 0.326, 6.971], [6.202, 9.382, 7.097], [6.607, 5.86, 12.574], [4.406, 6.244, 7.439], [1.91, 1.123, 5.869], [3.037, 5.492, 7.83], [6.726, 3.792, 5.41], [10.164, 8.204, 6.858], [1.109, 6.595, 10.288], [6.167, 7.135, 13.49], [2.816, 10.196, 13.373], [0.257, 5.681, 12.643], [7.624, 4.59, 7.828], [2.335, 9.492, 10.769], [9.276, 4.092, 11.162], [3.0, 3.166, 12.077], [2.999, 1.368, 10.098], [8.337, 10.475, 8.088], [10.288, 6.881, 9.399], [7.386, 8.302, 9.136], [1.805, 3.73, 9.554], [7.12, 8.807, 11.68], [5.408, 3.419, 7.691], [9.9, 5.67, 8.393], [2.858, 9.056, 12.272], [5.901, 8.627, 12.825], [10.489, 1.35, 7.676], [3.357, 1.663, 6.396], [1.462, 6.444, 11.874], [8.288, 2.269, 6.756], [3.783, 2.169, 15.8], [2.937, 5.727, 11.943], [4.233, 3.935, 10.269], [7.618, 7.687, 10.591], [9.252, 4.658, 5.906], [2.946, 2.609, 7.677], [0.332, 9.541, 6.245], [4.421, 8.519, 12.105], [2.288, 4.052, 8.005], [7.985, 3.82, 6.438], [8.599, 2.178, 9.392], [8.127, 3.057, 10.662], [4.647, 9.438, 7.477], [2.82, 10.355, 9.525], [0.233, 6.815, 6.223], [1.908, 10.267, 8.195], [6.268, 4.406, 8.681], [8.918, 1.454, 7.994], [4.84, 5.424, 6.073], [4.528, 2.238, 17.251], [10.433, 8.205, 8.472], [1.803, 7.844, 12.611], [6.78, 3.825, 10.101], [7.622, 9.087, 7.751], [9.164, 7.213, 10.55], [4.16, 0.255, 6.624], [5.475, 5.844, 8.648], [9.498, 4.608, 12.717], [4.175, 7.852, 7.23], [10.364, 5.351, 6.861], [8.543, 8.26, 6.698], [1.026, 4.237, 7.004], [3.974, 4.527, 11.799], [5.993, 9.857, 13.82], [4.233, 2.712, 5.48], [9.802, 3.495, 13.799], [5.255, 3.833, 6.095], [5.62, 2.326, 19.973], [6.661, 0.663, 25.53], [6.988, 2.402, 21.442], [6.664, 4.163, 25.54], [1.41, 0.661, 25.531], [8.047, 0.618, 21.521], [2.705, 9.404, 25.162], [8.089, 7.668, 21.814], [6.981, 5.906, 21.464], [9.431, 2.411, 23.771], [4.161, 7.43, 18.131], [0.274, 0.602, 21.905], [6.124, 1.952, 16.936], [9.102, 7.663, 25.583], [6.709, 5.91, 23.578], [4.561, 4.156, 19.966], [8.123, 4.183, 21.69], [6.706, 9.413, 23.573], [1.632, 6.047, 21.439], [5.557, 0.636, 21.935], [2.787, 7.718, 21.655], [5.55, 7.624, 21.87], [6.71, 2.419, 23.576], [0.444, 6.179, 19.832], [9.547, 4.122, 20.111], [1.458, 5.907, 23.578], [2.708, 2.407, 25.164], [6.662, 7.664, 25.532], [6.907, 9.394, 21.439], [9.769, 4.182, 18.107], [7.957, 9.41, 25.157], [4.178, 9.406, 23.771], [0.044, 0.661, 24.057], [7.958, 2.409, 25.161], [3.04, 9.394, 19.837], [7.958, 5.91, 25.163], [2.706, 5.905, 25.166], [0.043, 7.66, 24.057], [3.851, 7.657, 25.588], [4.329, 0.615, 20.193], [3.856, 4.155, 25.59], [8.337, 2.502, 19.872], [5.292, 7.657, 24.061], [0.284, 7.663, 21.949], [4.18, 5.907, 23.778], [9.459, 0.616, 19.973], [1.409, 7.657, 25.533], [0.046, 4.16, 24.061], [3.205, 5.686, 20.263], [1.671, 9.439, 21.426], [9.102, 0.657, 25.582], [9.429, 9.411, 23.765], [5.551, 4.206, 21.859], [3.85, 0.652, 25.584], [1.46, 2.417, 23.577], [0.344, 2.283, 19.901], [0.529, 4.195, 21.78], [2.814, 0.643, 21.58], [4.247, 7.634, 20.132], [5.297, 4.159, 24.065], [0.294, 9.359, 19.932], [1.541, 2.273, 21.49], [3.088, 2.989, 20.559], [4.182, 2.41, 23.777], [1.456, 9.408, 23.574], [9.105, 4.158, 25.584], [5.291, 0.657, 24.058], [8.43, 5.973, 19.904], [9.484, 7.695, 20.364], [1.413, 4.16, 25.539], [9.392, 0.695, 18.015], [9.43, 5.91, 23.774], [8.934, 1.315, 13.763], [8.256, 9.234, 19.797], [2.001, 9.311, 17.714], [5.536, 9.427, 19.94], [4.156, 9.762, 15.372], [0.72, 5.747, 17.372], [0.563, 2.178, 17.315], [5.747, 2.19, 14.382], [5.861, 0.779, 11.156], [5.746, 5.943, 19.83], [3.888, 1.118, 18.265], [6.611, 7.264, 17.77], [6.743, 6.393, 11.039], [7.508, 4.0, 17.111], [7.426, 10.366, 17.071], [8.018, 5.301, 13.103], [3.891, 5.8, 16.394], [1.799, 1.878, 14.146]]}, "structure_after_r2SCAN": {"cell_angstrom": [10.5, 10.5, 31.0], "elements": "O O Si O O Si O Si Si O O O Si O O O O O O O O O O Si O O O O O Si Si O Si Si O O O O Si O O O O Si Si O Si Si Si O O Si Si O Si O O O Si O O O Si O Si O O Si O O O Si O O Hf O O O Hf O Hf O O O O O O Hf O O Hf O O O O O Hf O Hf O Hf O Hf O Hf Hf O Hf Hf Hf O Hf O O Hf O O Hf O Hf O Hf O O O O O O O O Hf Hf O Hf O O O O Hf O Hf O O O Tl O Tl O Tl Tl Tl Tl Tl O O Tl O Tl Tl O Tl Tl", "tags": "101110010000011110111100011001100101111000100010100000101101001000011010121221211211122112111121122211222212222121212122112212211112111222211212111111111111111111", "positions_angstrom": [[5.349, 4.698, 12.584], [4.267, 9.809, 9.018], [2.876, 2.901, 10.435], [3.661, 2.43, 18.056], [7.718, 2.105, 11.881], [1.011, 0.326, 6.971], [6.202, 9.382, 7.097], [6.58, 5.804, 12.536], [4.406, 6.244, 7.439], [1.91, 1.123, 5.869], [3.037, 5.492, 7.83], [6.726, 3.792, 5.41], [10.164, 8.204, 6.858], [1.13, 6.594, 10.254], [6.098, 7.053, 13.455], [2.838, 10.168, 13.278], [0.25, 5.703, 12.591], [7.624, 4.59, 7.828], [2.301, 9.441, 10.71], [9.274, 4.099, 11.128], [2.934, 3.145, 12.087], [2.965, 1.349, 10.108], [8.337, 10.475, 8.088], [10.288, 6.881, 9.399], [7.386, 8.302, 9.136], [1.788, 3.714, 9.543], [7.092, 8.768, 11.712], [5.408, 3.419, 7.691], [9.9, 5.67, 8.393], [2.861, 9.016, 12.19], [5.845, 8.551, 12.83], [10.489, 1.35, 7.676], [3.357, 1.663, 6.396], [1.481, 6.424, 11.838], [8.288, 2.269, 6.756], [3.282, 0.847, 15.89], [2.948, 5.7, 11.914], [4.214, 3.878, 10.274], [7.606, 7.675, 10.597], [9.252, 4.658, 5.906], [2.946, 2.609, 7.677], [0.332, 9.541, 6.245], [4.412, 8.476, 12.009], [2.288, 4.052, 8.005], [7.985, 3.82, 6.438], [8.599, 2.178, 9.392], [8.123, 3.054, 10.663], [4.647, 9.438, 7.477], [2.816, 10.347, 9.515], [0.233, 6.815, 6.223], [1.908, 10.267, 8.195], [6.268, 4.406, 8.681], [8.918, 1.454, 7.994], [4.84, 5.424, 6.073], [4.007, 0.963, 17.355], [10.433, 8.205, 8.472], [1.81, 7.822, 12.584], [6.768, 3.805, 10.092], [7.622, 9.087, 7.751], [9.162, 7.213, 10.547], [4.16, 0.255, 6.624], [5.475, 5.844, 8.648], [9.501, 4.632, 12.673], [4.175, 7.852, 7.23], [10.364, 5.351, 6.861], [8.543, 8.26, 6.698], [1.026, 4.237, 7.004], [3.954, 4.465, 11.81], [5.846, 9.689, 13.924], [4.233, 2.712, 5.48], [9.84, 3.544, 13.766], [5.255, 3.833, 6.095], [4.963, 0.956, 20.041], [5.928, -0.753, 25.587], [6.297, 0.984, 21.514], [5.931, 2.746, 25.597], [0.677, -0.755, 25.587], [7.327, -0.817, 21.594], [1.972, 7.987, 25.218], [7.35, 6.256, 21.853], [6.243, 4.497, 21.513], [8.698, 0.995, 23.828], [3.328, 6.073, 18.234], [-0.463, -0.791, 21.934], [5.622, 0.968, 17.018], [8.369, 6.247, 25.639], [5.976, 4.493, 23.635], [3.832, 2.743, 20.082], [7.407, 2.779, 21.738], [5.973, 7.997, 23.63], [0.858, 4.638, 21.512], [4.824, -0.773, 21.972], [2.033, 6.31, 21.688], [4.809, 6.214, 21.944], [5.977, 1.003, 23.633], [-0.298, 4.747, 19.885], [8.818, 2.702, 20.156], [0.725, 4.491, 23.635], [1.975, 0.991, 25.221], [5.929, 6.248, 25.588], [6.172, 7.983, 21.492], [8.964, 2.793, 18.13], [7.224, 7.993, 25.213], [3.445, 7.989, 23.828], [-0.689, -0.755, 24.113], [7.225, 0.993, 25.217], [2.31, 8.045, 19.898], [7.225, 4.494, 25.22], [1.973, 4.488, 25.222], [-0.69, 6.244, 24.114], [3.118, 6.241, 25.645], [3.584, -0.724, 20.274], [3.123, 2.739, 25.647], [7.663, 1.055, 19.971], [4.559, 6.241, 24.117], [-0.472, 6.248, 22.0], [3.447, 4.491, 23.834], [8.741, -0.815, 20.035], [0.676, 6.24, 25.59], [-0.686, 2.744, 24.118], [2.441, 4.198, 20.408], [0.928, 8.033, 21.471], [8.369, -0.759, 25.638], [8.696, 7.995, 23.822], [4.825, 2.793, 21.94], [3.117, -0.764, 25.64], [0.727, 1.001, 23.634], [-0.33, 0.873, 19.912], [-0.184, 2.764, 21.823], [2.075, -0.789, 21.7], [3.505, 6.225, 20.244], [4.564, 2.743, 24.121], [-0.437, 7.923, 19.976], [0.826, 0.846, 21.532], [2.439, 1.38, 20.539], [3.45, 0.993, 23.834], [0.723, 7.992, 23.631], [8.373, 2.742, 25.641], [4.559, -0.759, 24.115], [7.679, 4.547, 19.953], [8.738, 6.275, 20.4], [0.68, 2.744, 25.596], [8.704, -0.728, 18.062], [8.697, 4.494, 23.831], [8.512, 1.722, 14.104], [7.515, 7.831, 19.845], [1.449, 7.765, 17.711], [4.797, 7.99, 20.0], [3.591, 8.924, 15.341], [0.288, 4.071, 17.536], [-0.174, 0.712, 17.34], [5.099, 1.482, 14.385], [5.879, 0.795, 11.174], [4.973, 4.552, 19.908], [3.466, -0.292, 18.257], [5.829, 6.406, 17.88], [6.736, 6.364, 11.008], [6.737, 3.146, 17.284], [6.715, 9.319, 16.969], [8.013, 5.292, 13.059], [3.39, 4.444, 16.518], [1.531, 1.509, 14.193]]}, "run_times": ["melt and quench of 2 cells with the learned potential PET-MAD, 64 runs (162 atoms): 2,665 to 5,609 s each on 4 vCPUs (AMD EPYC, Intel Xeon).", "r²SCAN relaxation, 119 runs (162 atoms): 107 to 829 s each on 16 vCPUs (AMD EPYC, Intel Xeon).", "HSE06 single point, 4 runs (162 atoms): 426 to 900 s each on 16 vCPUs (AMD EPYC, Intel Xeon)."]}